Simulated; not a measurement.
{"formula": "C12H12Cl2N2O4S", "space_group": "P-1", "property": "orbital make-up of the electronic states", "method": {"name": "r²SCAN+rVV10, with Löwdin's projections of the states", "program": "our DFT code", "known_error": "In our tests on 61 crystals, our DFT code and VASP agreed within 0.05 eV on a centre and 1 point on a share nine times in ten, but another choice of orbitals often changes a share by 10 to 60% of itself, and typically moves a centre by 0.1 eV, or by 0.3 for an early metal's d and 0.7 for a metal's p."}, "notes": ["Our DFT code projects the states on free atoms' orbitals, made orthogonal by Löwdin's method, and our own script averages over energy, so counts and shares are approximate.", "A shell's centre is the mean energy of the middle 80% of its filled states, over all its element's atoms, and its marks are the means around their 10% and 90% points. Its count includes its share of the bonds, so a formally empty shell has one too.", "What a shell has below the lowest energy that is counted, as in the 2s bands of N, O and F, is left out, so its count can be short.", "Energies are from the valence-band top, and states are counted down to −12 eV. A shell may have gaps between its marks, so its centre is a mean and needn't be a level. Weight in a distant band can pull a mark far out, and the centre too.", "The shares of the highest filled and the lowest empty state are means over any states that are degenerate with them. Those within 0.3 eV can differ, since a flatter band nearby can outweigh that state.", "The rest of the states lies in shells that aren't named, such as most elements' outer s, or in no orbital, as between the atoms.", "The remaining notes are on the crystal's structure and ground state.", "In a crystal of molecules, the gap in r²SCAN+rVV10 was typically 35 to 45% narrower than by G₀W₀ in our tests."], "values": {"filled_shells": {"C 2p": {"electrons_per_atom": 2.7, "centre_eV": -4.81, "lower_mark_eV": -9.5, "upper_mark_eV": -0.8}, "H 1s": {"electrons_per_atom": 0.6, "centre_eV": -6.51, "lower_mark_eV": -9.5, "upper_mark_eV": -3.4}, "O 2p": {"electrons_per_atom": 4.9, "centre_eV": -2.56, "lower_mark_eV": -6.6, "upper_mark_eV": -0.3}, "N 2p": {"electrons_per_atom": 4.0, "centre_eV": -7.35, "lower_mark_eV": -9.3, "upper_mark_eV": -3.8}, "S 3p": {"electrons_per_atom": 1.2, "centre_eV": -5.71, "lower_mark_eV": -7.1, "upper_mark_eV": -4.0}, "Cl 3p": {"electrons_per_atom": 5.0, "centre_eV": -3.17, "lower_mark_eV": -6.5, "upper_mark_eV": -1.1}}, "shares_within_0.3_eV_of_the_valence_band_top_percent": {"O 2p": 59, "C 2p": 31, "Cl 3p": 7, "N 2p": 2, "the rest": 1}, "shares_within_0.3_eV_of_the_conduction_band_bottom_percent": {"C 2p": 91, "H 1s": 2, "Cl 3p": 1, "the rest": 6}, "shares_of_the_highest_filled_state_percent": {"C 2p": 72, "Cl 3p": 24, "O 2p": 2, "H 1s": 1, "N 2p": 1, "the rest": 1}, "shares_of_the_lowest_empty_state_percent": {"C 2p": 89, "H 1s": 2, "the rest": 8}}, "structure": {"cell": {"a": 6.501, "b": 7.792, "c": 13.286, "alpha": 82.43, "beta": 81.41, "gamma": 88.58}, "sites": [["C", "2i", 0.0262, 0.3258, 0.2867], ["C", "2i", 0.0475, 0.2975, 0.3897], ["C", "2i", 0.0881, 0.1296, 0.6031], ["C", "2i", 0.1018, 0.1153, 0.7069], ["C", "2i", 0.1865, 0.2822, 0.2123], ["C", "2i", 0.2305, 0.2247, 0.42], ["C", "2i", 0.251, 0.2002, 0.53], ["C", "2i", 0.2768, 0.1749, 0.7395], ["C", "2i", 0.3671, 0.2076, 0.242], ["C", "2i", 0.3891, 0.1793, 0.3452], ["C", "2i", 0.4291, 0.2561, 0.563], ["C", "2i", 0.4401, 0.2456, 0.6672], ["H", "2i", 0.0265, 0.9348, 0.2356], ["H", "2i", 0.0518, 0.9131, 0.4212], ["H", "2i", 0.0764, 0.6632, 0.5538], ["H", "2i", 0.0396, 0.252, 0.0882], ["H", "2i", 0.1374, 0.4529, 0.0869], ["H", "2i", 0.1412, 0.2374, 0.8785], ["H", "2i", 0.2545, 0.0389, 0.8842], ["H", "2i", 0.3016, 0.2873, 0.0593], ["H", "2i", 0.4043, 0.2196, 0.871], ["H", "2i", 0.4453, 0.6837, 0.4923], ["H", "2i", 0.4922, 0.1758, 0.1836], ["H", "2i", 0.4686, 0.8786, 0.6323], ["O", "2i", 0.0871, 0.6687, 0.0834], ["O", "2i", 0.2108, 0.8396, 0.9225], ["O", "2i", 0.2441, 0.9504, 0.0817], ["O", "2i", 0.4576, 0.7062, 0.0308], ["N", "2i", 0.1652, 0.3192, 0.1046], ["N", "2i", 0.2744, 0.1697, 0.8486], ["S", "2i", 0.2535, 0.7946, 0.0308], ["Cl", "2i", 0.2021, 0.586, 0.7483], ["Cl", "2i", 0.3494, 0.6666, 0.2933]], "relaxed_in": "r²SCAN+rVV10", "starting_structure": "a measured one from the Crystallography Open Database"}, "ground_state": {"method": "r²SCAN+rVV10", "program": "our DFT code", "energy_above_hull_meV_per_atom": 223, "magnetic_order": "none"}, "run_times": {"this_property": ["Our DFT code, r²SCAN+rVV10 single point with density of states (66 atoms, 48 k-points, 315-point k-mesh for the density of states): 4.0 min on 16 vCPUs (Intel Xeon)."]}}